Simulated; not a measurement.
{"formula": "CdSe", "space_group": "P6_3mc", "property": "point defect", "of": {"defect": "interstitial Cd"}, "method": {"name": "r²SCAN+rVV10 supercell at one k-point, searched from several starting structures in PBEsol, corrected for its size, and set against HSE06's band edges, with the energies of the states that are stable or nearly so from a larger supercell of 96 atoms", "program": "VASP 6.6.1, with our DFT code for the band edges and the permittivity, and pydefect 0.10.1 for the correction", "known_error": "This sort of defect wasn't checked systematically, but donors' levels deeper than 0.1 eV were 0.4 eV from measured ones on average, and anion vacancies' 0.6 eV; formation energies were 0.5 eV off for Schottky and Frenkel pairs, nearly all in halides, and a like calculation of neutral oxygen vacancies was 0.8 eV off; those tests had no larger supercell."}, "notes": ["Charges from +2 to 0 were calculated, in a supercell of 48 atoms whose images lie 11.1 Å apart. There, at one mean-value k-point, away from Γ, VASP relaxed eight defect structures with PBEsol, and then, with r²SCAN+rVV10, the best at each charge that the defect held. A relaxation stops, often at its first step in the second functional, once it is predicted to gain under 4 meV more in the first or 8 meV in the second, and that gain is counted. One that runs out of steps may have up to 50 meV left. The size correction (after Kumagai and Oba) uses a static permittivity of 9.4 to 9.9 by axis."], "caution": "Some of these results are doubtful; see the notes after them.", "values": {"host_band_gap_eV": 1.58, "stable_charges": [2, 1, 0], "further_charges_may_be_stable": true, "transition_levels": [{"charges": "+2/+1", "above_valence_band_eV": 1.33, "below_conduction_band_eV": 0.26}, {"charges": "+1/0", "above_valence_band_eV": 1.56, "below_conduction_band_eV": 0.02}], "formation_energy_with_fermi_level_at_valence_band_top_eV": {"+2": -1.01, "+1": 0.32, "0": 1.88}, "formation_energy_with_fermi_level_in_mid_gap_eV": 0.58, "growth_for_these_energies": {"favours_the_defect": "most", "chemical_potentials_from_elements_at_0_K_eV": {"Cd": 0.0}, "in_equilibrium_with": ["elemental Cd"]}, "opposite_growth": {"chemical_potentials_from_elements_at_0_K_eV": {"Cd": -1.45}, "in_equilibrium_with": ["elemental Se"], "adds_to_formation_energy_eV": 1.45}, "unpaired_electrons": {"+2": 0, "+1": 1, "0": 0}, "capture_of_a_carrier": {"charge_before": 1, "captures": "hole", "zero_phonon_line_eV": 1.33, "relaxation_energy_eV": 0.44, "mean_phonon_energy_meV": 15, "huang_rhys_factor": 28.9, "classical_barrier_to_nonradiative_capture_eV": 0.45, "emission_peak_if_radiative_eV": 0.89, "emission_width_at_300_K_eV": 0.36}}, "structure": {"cell": {"a": 4.317, "c": 7.042}, "sites": [["Cd", "2b", "1/3", "2/3", 0], ["Se", "2b", "1/3", "2/3", 0.3757]], "relaxed_in": "r²SCAN+rVV10", "starting_structure": "a measured one from the Crystallography Open Database"}, "ground_state": {"method": "r²SCAN+rVV10", "program": "our DFT code", "energy_above_hull_meV_per_atom": 0, "magnetic_order": "none"}, "notes_on_the_results": {"notes": ["Aligned by the mean electrostatic potential, HSE06's valence-band top lies 0.27 eV below r²SCAN+rVV10's, and its conduction-band bottom 0.24 eV above r²SCAN+rVV10's, whose gap is 1.07 eV with the supercell's settings. Unless it is said below, a deep level stays put while those edges move, so its depth changes by that edge's shift.", "With r²SCAN+rVV10, VASP also relaxed the states that are stable or nearly so in a larger supercell, of 96 atoms whose images lie 14.1 Å apart, and corrected them likewise. That changed their energies by +0.07 eV at +2, −0.05 eV at +1 and −0.07 eV at 0. The results include those changes, while the structures, the relaxation that follows a capture and any other state's energy are the first cell's. Counting from the valence-band top, the first cell alone gave (+2/+1) at 1.45 eV; (+1/0) not settled. A still larger cell might move (+2/+1) by up to as much again, either way.", "At a charge of +2, it has 6 Se at 2.77 to 3.17 Å and 3 Cd at 3.08 Å. At a charge of +1, with one unpaired electron and 34% of the atoms' spin on one Cd, it has 6 Se at 2.83 to 3.37 Å and 6 Cd at 2.98 to 3.40 Å. At a charge of 0, it has 6 Cd at 2.89 to 3.30 Å and 6 Se at 2.95 to 3.47 Å.", "At a charge of +1 the defect can capture a hole from the valence-band top, which frees 1.33 eV. The atoms then move, by 5.7 amu^½ Å in mass-weighted distance, and give 0.44 eV to phonons, so the emission peaks at 0.89 eV. Of that relaxation, 0.14 eV is the correction for the cell's size, mostly for the ions' polarisation beyond it. The motion and its forces are only those within the cell. By the forces that set off that motion, the phonons' mean energy is 15 meV, and so the Huang–Rhys factor is 29. That makes the band 0.19 eV wide at half its height in the cold, and 0.36 eV at 300 K. The two states' parabolas cross 0.45 eV up, which is the classical barrier to capture without light. Any error in HSE06's gap passes into these energies. Stiff modes rule the phonons' mean energy, so the Huang–Rhys factor is a lower bound. In our tests in GaN, this method's emission peaks were 0.15 to 0.9 eV too low.", "No run was made at a negative charge, since the search stops where PBEsol shows no level of the defect's own for more electrons, so such a state isn't ruled out.", "With the Fermi level less than 0.50 eV above the valence-band top its energy is below zero, so it would form until it had pushed the Fermi level back.", "The level (+1/0) lies inside r²SCAN's own conduction band, and would leave the gap if it moved with that edge to HSE06's. The charge +1 is stable by only 0.12 eV, which is within this method's error, so it may not be stable at all. Each charge's spin was chosen in PBEsol, at a k-point that splits degenerate levels, so a higher one may be the true one. Only the nearest neighbours are listed, so longer bonds may be left out.", "The remaining notes are on the crystal's structure and ground state.", "At its size, the gap in r²SCAN+rVV10 is typically 20 to 40% too narrow, by our tests, and can be under half the real one."]}, "run_times": {"this_property": ["Our DFT code, r²SCAN single point, 2 runs (4 atoms): 6 s (108 k-points) and 7 s (486 k-points) on 4 vCPUs (AMD EPYC).", "Our DFT code, r²SCAN single point with band energies, 3 runs (4 atoms): from 5 s (108 k-points, bands at 3 k-points) to 8 s (108 k-points, bands at 64 k-points) on 4 vCPUs (AMD EPYC), summing to 20 s.", "Our DFT code, HSE06 single point (4 atoms, 196 k-points): 13 s on 16 vCPUs (AMD EPYC).", "Our DFT code, r²SCAN DFPT Γ-point phonons, permittivity and Born charges with their ground state (4 atoms, 245 k-points, 700-point k-mesh for the density and further k-points of its own for the field's response): 83 s on 4 vCPUs (AMD EPYC).", "pydefect, finite-size charge corrections, 11 runs: 2 to 4 s each on 4 vCPUs (AMD EPYC), summing to 29 s.", "Its runs, timed or not, include those on the perfect crystal, and any on an element, but not those behind its hull of competing phases."]}}